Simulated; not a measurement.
{"material": "amorphous In₄₀Zn₃₇Zr₂₃ oxide", "nominal_atomic_percent": {"In": 16.46, "O": 58.85, "Zn": 15.23, "Zr": 9.47}, "how_its_cells_were_made": "The learned potential PET-MAD-S 1.6 cooled 6 melts of about 98 atoms (starting temperature 3800 to 4200 K) at 84 to 250 K/ps, with its pressure corrected to DFT's, to 45% of their starting temperature, and then to 300 K in a few ps. VASP, in r²SCAN+rVV10 without spin, then relaxed each glass's atoms and volume at 0 K. Springs kept the hot anions from pairing. So fast a quench leaves more disorder than a real glass has, and the composition may really crystallise or unmix.", "cell": "Number 5 of 6. One cell's values scatter about the glass's.", "atoms_in_the_cell": {"In": 16, "O": 57, "Zn": 15, "Zr": 9}, "structure": {"method": "A learned potential's quench, last relaxed in r²SCAN+rVV10 by our DFT code.", "cubic_cell_side_angstrom": 10.86, "positions_angstrom": {"In": [[7.04, 8.08, 0.57], [10.8, 3.15, 6.23], [7.55, 0.46, 9.76], [2.82, 2.63, 0.65], [1.36, 8.79, 7.4], [1.99, 7.43, 10.25], [5.97, 5.5, 2.39], [2.48, 4.92, 8.34], [1.0, 9.41, 2.38], [6.51, 0.74, 6.4], [7.24, 6.39, 5.42], [3.87, 6.53, 5.24], [8.09, 3.03, 1.3], [0.32, 3.07, 3.14], [10.12, 6.41, 7.66], [8.01, 3.47, 8.28]], "O": [[4.62, 8.24, 4.01], [7.27, 1.12, 1.97], [5.86, 6.97, 6.97], [5.51, 8.88, 8.86], [7.78, 10.49, 7.69], [3.52, 1.23, 9.16], [0.09, 5.18, 2.97], [7.39, 4.45, 6.4], [6.58, 6.04, 0.25], [9.38, 2.11, 7.39], [5.61, 0.46, 10.4], [0.02, 7.94, 5.97], [5.0, 2.59, 0.97], [9.6, 0.55, 9.69], [1.35, 3.3, 7.8], [3.73, 5.06, 6.7], [0.51, 10.06, 0.44], [4.68, 10.67, 6.62], [9.63, 4.68, 8.99], [2.55, 9.23, 9.21], [7.24, 7.25, 2.54], [9.5, 2.7, 4.43], [10.41, 10.54, 3.37], [7.17, 1.6, 4.76], [7.93, 9.81, 3.66], [1.2, 6.72, 8.38], [8.98, 6.61, 4.37], [3.62, 3.87, 9.92], [5.57, 5.6, 4.43], [6.05, 4.35, 8.95], [4.89, 0.06, 3.59], [7.89, 8.36, 5.98], [2.02, 9.99, 4.19], [1.22, 5.68, 0.27], [10.33, 9.04, 8.42], [2.22, 3.68, 2.32], [8.31, 6.89, 8.53], [9.22, 7.43, 0.55], [2.28, 7.99, 1.44], [3.19, 8.29, 6.4], [10.67, 5.17, 6.13], [1.11, 0.16, 7.15], [3.14, 0.55, 1.19], [9.64, 10.65, 5.67], [5.51, 9.25, 1.48], [7.48, 2.57, 10.25], [2.22, 6.44, 4.02], [4.1, 6.01, 1.67], [0.91, 2.53, 10.71], [7.58, 4.3, 2.9], [3.66, 6.52, 9.34], [10.53, 7.89, 2.98], [6.37, 1.92, 8.06], [1.23, 2.22, 4.84], [9.83, 1.92, 1.93], [9.28, 4.72, 0.85], [7.89, 9.25, 10.01]], "Zn": [[7.72, 3.5, 4.73], [6.35, 8.89, 3.38], [0.4, 6.34, 4.74], [10.63, 1.07, 0.36], [4.45, 10.45, 8.72], [4.27, 7.71, 7.96], [5.56, 4.93, 7.2], [4.09, 8.02, 2.04], [10.84, 4.21, 10.48], [2.34, 10.55, 10.57], [4.95, 5.48, 10.26], [9.88, 9.03, 10.33], [0.7, 0.38, 4.97], [8.45, 5.83, 10.23], [2.06, 1.61, 8.05]], "Zr": [[2.07, 5.68, 2.15], [8.68, 0.85, 3.53], [9.48, 8.79, 4.65], [5.24, 2.53, 9.71], [7.25, 8.45, 7.94], [9.3, 6.31, 2.32], [5.24, 0.57, 1.65], [9.9, 0.13, 7.67], [3.84, 9.89, 4.94]]}}, "density": {"method": "The volume that VASP's r²SCAN+rVV10 gave after the learned potential's quench.", "known_error": "It was 4% from the measured density (root mean square) in 45 oxide glasses and dense films.", "g_per_cm3": 5.9}, "thermal_conductivity": {"method": "Calculated by the harmonic theory of Allen and Feldman, in r²SCAN+rVV10 without spin, by our plane-wave PAW DFT code. That relaxed the cell's atoms again at its volume, to 0.003 eV/Å, and found its force constants by perturbation theory, at 500 eV and Γ. They were interpolated to 4×4×4 wavevectors, with the long-ranged forces of the Born charges. A mode's diffusivity sums its couplings to the others by the heat flux, and we gave that sum's delta function a Gaussian's standard deviation of 1 meV, which is four spacings of the lower half of the modes. The modes have Bose–Einstein statistics, and the structure is frozen at every temperature. Anharmonicity, the long free paths of sound waves, any electrons' heat and a film's interfaces are left out.", "known_error": "It usually reads low, and it failed its check on films. For about 55 bulk oxide glasses at room temperature, it gave a median 0.8 of the measured value, and 0.65 to 1.1 for eight in ten. About a quarter of those were measured as diffusivities, which we multiplied by our own heat capacities. For 19 oxide and nitride films the median was 0.8 too, but that range was 0.5 to 1.6, and it predicted the changes between one laboratory's films no better than assuming none. In–Zn and In–Ga–Zn oxides read 0.45 to 0.75, and no oxide of Hf or Zr could be checked. Other temperatures are nearly unchecked, and the cold values can be much lower still, as Si₃N₄'s was at 100 K.", "at_300_k_w_per_m_k": 0.816, "along_x_y_and_z_at_300_k_w_per_m_k": [0.814, 0.78, 0.856], "by_temperature_w_per_m_k": {"100 K": 0.453, "150 K": 0.6, "200 K": 0.7, "250 K": 0.769, "300 K": 0.816, "400 K": 0.873, "500 K": 0.904, "600 K": 0.922}}, "dielectric_response": {"method": "Perturbation theory in r²SCAN+rVV10 by our DFT code, on a shifted 2×2×2 mesh, with the ions' part from the harmonic modes at Γ. One soft mode can dominate that part in a cell.", "known_error": "These weren't themselves checked against measurements. In 356 oxide cells both constants were a median 2% above those of a method in VASP, whose static constant erred by about 25% against measured oxides. That one was 1.6 to 1.8 times too high for five of nine films with much La or Zr, and only 0.4 to 0.6 of the four highest measured constants, those of Nb₂O₅, SrTa₂O₆, LaLuO₃ and a bismuth borate.", "electronic_dielectric_constant": 4.27, "static_dielectric_constant": 16.8, "mean_born_charges_e": {"In": 3.23, "O": -2.25, "Zn": 2.13, "Zr": 4.96}}, "notes_on_the_results": {"remarks": ["1 of the 6 melts showed Bragg peaks at first, and ended amorphous only when cooled again, faster."]}, "run_times": ["r²SCAN+rVV10 relaxation, perturbation theory with a field and Allen–Feldman sums in our DFT code (97 atoms): 864 s on 16 vCPUs (AMD EPYC)."]}